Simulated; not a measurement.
{"material": "amorphous Ge₃₀Te₄₃Se₂₇", "family": "infrared chalcogenide glasses", "design": {"base": "Te", "second": "Ge", "second_percent": 30, "third": "Se", "third_percent": 27, "fourth": null, "fourth_percent": 0}, "nominal_atomic_percent": {"Ge": 30.0, "Se": 27.0, "Te": 43.0}, "method": "One cell of this glass, which learned potentials quenched from the melt and DFT then relaxed. One cell's values scatter about the glass's. The melts were cooled under a load, which was chosen to bring six trial glasses near their measured densities. So fast a quench leaves more disorder than a real glass has, and the composition may really crystallise or unmix. VASP then calculated the cells in r²SCAN+rVV10 at one k-point, without spin. A cell counts as relaxed if no force is over 0.15 eV/Å. A learned potential proposes how the ions follow a strain or a field, and directions in which it slides are pinned. That can leave one cell's modulus a fifth too high. The moduli are Voigt's averages, an upper bound. Neighbours are counted within 0.4 Å of the sum of their covalent radii but not across four-membered rings, and their means are over the atoms. The mean bond length averages each kind of bond's median. The formation energy is from the elements' crystals and molecules, whose runs had their own cutoff and k-meshes, with no correction. The electrons' responses are plain r²SCAN's. The spectrum is of independent electrons on a finer mesh, with the empty bands raised by HSE06's shift. Tauc's line is fitted where α is 100,000 to 400,000 per cm. The index is at 1550 nm, from that spectrum alone. The index leaves out the defects' absorption, below the Tauc gap or under 0.25 eV in r²SCAN. A nearly gapless cell's index can be a fifth from the others'.", "check_against_measurements": {"summary": "Against measurements on chalcogenide films and glasses, this method's mean error, and its root-mean-square error in a change, were: density 3% low and 4% (32 cases, and 1 with no value); Young's modulus 14% low and 20% (32 cases); index 7% high and 11% (18 cases); dielectric constant κ 4% high and 24% (8 cases, and 2 with no value); Tauc gap 22% low and 29% (27 cases). Over amorphous materials of all sorts, they were 1% high and 2% for 50 bond lengths, and 1% high and 13% for 53 coordination numbers. Between like materials the Tauc gap did no better than predicting no change. There were too few cases to judge dielectric constant κ. No formation energy or thermal conductivity was compared.", "properties": {"density": {"bar": "met", "least_change_taken_as_resolved": "10%"}, "Young's modulus": {"bar": "missed, with an error in a change of 20%, against a bar of 13% and 44% for predicting no change", "least_change_taken_as_resolved": "22%"}, "refractive index": {"bar": "missed, with an error in a change of 11%, against a bar of 3.5% and 22% for predicting no change", "least_change_taken_as_resolved": "13%"}, "mean bond length": {"bar": "missed, with an error in a change of 2.7% among films, against a bar of 2% and 22% for predicting no change", "least_change_taken_as_resolved": "4%"}, "mean coordination number": {"bar": "missed, with an error in a change of 13% (15% among films), against a bar of 10% and 69% for predicting no change", "least_change_taken_as_resolved": "17%"}}, "failed": {"Tauc gap, between like materials": "an error in a change of 29%, against a bar of 9% and 24% for predicting no change"}}, "atoms_in_the_cell": {"Ge": 30, "Se": 27, "Te": 43}, "density_g_per_cm3": 5.014, "youngs_modulus_gpa": 19.129, "mean_coordination": 2.64, "mean_bond_length_angstrom": 2.555, "formation_energy_ev_per_atom": -0.039, "refractive_index": 3.724, "tauc_gap_ev": 0.788, "bulk_modulus_gpa": 15.042, "shear_modulus_gpa": 7.425, "hse06_gap_between_levels_at_gamma_ev": 0.771, "failures": ["It gave no response to a field. The electrons didn't reach self-consistency."], "structure_from_the_learned_potential": {"cubic_cell_side_angstrom": 14.691, "positions_angstrom": {"Ge": [[13.949, 11.614, 8.049], [8.177, 1.099, 6.343], [9.294, 4.955, 8.255], [1.316, 3.479, 10.088], [0.469, 2.049, 7.28], [9.209, 8.428, 7.419], [7.324, 2.324, 9.356], [10.982, 11.226, 13.623], [2.051, 5.62, 7.006], [10.309, 3.195, 1.779], [4.937, 11.812, 13.254], [12.564, 5.474, 3.7], [12.851, 14.106, 13.115], [5.786, 14.011, 10.414], [7.293, 10.842, 9.785], [5.564, 13.374, 7.988], [11.957, 1.769, 13.139], [1.048, 11.57, 13.062], [1.023, 8.981, 6.166], [9.973, 14.193, 0.529], [6.992, 6.542, 5.492], [1.263, 10.066, 9.705], [8.255, 8.682, 12.664], [5.949, 13.591, 4.707], [4.823, 8.035, 3.601], [4.258, 3.375, 1.638], [12.698, 8.745, 2.853], [14.479, 3.899, 12.024], [1.072, 3.156, 3.493], [9.396, 14.633, 2.929]], "Se": [[6.89, 7.928, 7.396], [6.083, 1.95, 7.403], [10.128, 9.811, 11.829], [0.366, 13.718, 12.208], [2.128, 8.381, 8.222], [12.284, 3.108, 0.39], [5.247, 11.064, 8.591], [2.405, 10.036, 11.747], [13.672, 0.489, 6.179], [1.029, 6.89, 5.079], [10.69, 1.756, 3.641], [10.318, 5.31, 2.78], [1.548, 12.097, 8.499], [8.712, 12.242, 0.011], [12.375, 3.064, 11.2], [13.614, 10.169, 6.158], [3.886, 13.428, 11.609], [13.477, 3.271, 4.002], [10.329, 6.966, 8.96], [7.7, 4.564, 9.96], [7.547, 13.219, 6.549], [6.68, 8.821, 10.883], [13.77, 6.655, 2.044], [6.177, 1.51, 11.232], [7.703, 12.776, 11.118], [12.294, 13.601, 0.733], [11.377, 12.885, 11.783]], "Te": [[4.692, 3.509, 13.774], [3.736, 6.672, 11.006], [13.391, 9.998, 10.043], [14.351, 6.484, 12.32], [12.239, 6.265, 6.134], [7.416, 7.847, 3.211], [8.811, 10.55, 3.941], [13.664, 10.069, 13.756], [4.734, 10.108, 5.24], [2.844, 1.546, 13.045], [6.432, 4.499, 2.44], [9.437, 1.084, 13.155], [2.43, 2.972, 5.751], [2.14, 10.687, 4.538], [3.811, 13.962, 6.149], [1.578, 0.999, 9.361], [2.255, 5.0, 2.126], [2.253, 5.908, 13.192], [11.011, 3.011, 7.876], [1.134, 0.794, 2.394], [9.484, 10.8, 8.363], [3.887, 0.849, 2.384], [10.505, 8.467, 5.132], [7.033, 9.567, 0.162], [14.299, 10.535, 1.709], [3.772, 4.237, 9.725], [11.212, 6.738, 14.137], [4.509, 5.911, 5.124], [12.606, 13.857, 8.074], [9.566, 0.978, 9.143], [10.454, 12.85, 4.43], [2.75, 11.997, 0.257], [10.575, 8.836, 1.144], [8.641, 4.61, 5.798], [8.729, 6.178, 13.182], [0.542, 2.564, 14.151], [14.379, 4.447, 8.181], [5.517, 11.879, 2.741], [4.833, 7.908, 14.329], [6.308, 13.522, 0.37], [3.283, 8.903, 1.665], [8.017, 2.987, 0.514], [7.004, 1.006, 3.612]]}}, "structure_relaxed_by_dft": {"cubic_cell_side_angstrom": 14.805, "positions_angstrom": {"Ge": [[14.181, 11.741, 8.115], [8.339, 0.875, 6.336], [9.457, 4.999, 8.255], [1.241, 3.646, 10.208], [0.477, 2.13, 7.345], [9.342, 8.506, 7.422], [7.515, 2.31, 9.316], [10.922, 11.281, 13.731], [2.111, 5.664, 7.071], [10.343, 3.264, 1.763], [4.933, 12.042, 13.433], [12.676, 5.474, 3.675], [12.88, 14.206, 13.161], [5.825, 14.149, 10.437], [7.276, 10.915, 9.868], [5.56, 13.444, 8.04], [12.009, 1.77, 13.233], [1.022, 11.699, 13.238], [1.172, 9.048, 6.332], [10.068, 14.298, 0.522], [7.155, 6.596, 5.491], [1.349, 10.171, 9.857], [8.134, 8.74, 12.803], [5.931, 13.667, 4.713], [4.957, 8.106, 3.622], [4.311, 3.386, 1.616], [12.708, 8.633, 2.716], [14.523, 4.028, 12.156], [1.041, 3.187, 3.522], [9.472, 14.779, 2.933]], "Se": [[7.019, 7.928, 7.432], [6.289, 1.893, 7.362], [10.006, 9.881, 11.951], [0.299, 13.843, 12.332], [2.207, 8.426, 8.43], [12.37, 2.791, 0.563], [5.211, 11.15, 8.688], [2.433, 10.181, 11.934], [13.831, 0.533, 6.222], [1.138, 6.991, 5.185], [10.559, 1.92, 3.734], [10.462, 5.43, 2.667], [1.67, 12.175, 8.592], [8.821, 12.321, 0.049], [12.352, 3.282, 11.415], [13.847, 10.25, 6.266], [3.928, 13.674, 11.724], [13.527, 3.226, 3.926], [10.455, 7.027, 8.989], [7.933, 4.522, 10.005], [7.502, 13.183, 6.563], [6.573, 8.948, 10.987], [13.982, 6.619, 2.069], [6.282, 1.543, 11.17], [7.709, 12.876, 11.168], [12.403, 13.678, 0.675], [11.43, 12.906, 11.855]], "Te": [[4.647, 3.385, 13.826], [3.738, 6.766, 11.267], [13.577, 10.174, 10.153], [14.48, 6.616, 12.578], [12.368, 6.305, 6.085], [7.571, 7.907, 3.205], [8.869, 10.65, 3.946], [13.739, 10.195, 13.935], [4.914, 10.129, 5.306], [2.727, 1.45, 13.189], [6.505, 4.554, 2.379], [9.498, 1.035, 13.244], [2.427, 3.071, 5.775], [2.306, 10.704, 4.67], [3.833, 14.132, 6.204], [1.511, 1.139, 9.499], [2.299, 5.017, 2.172], [2.286, 5.94, 13.457], [11.154, 3.014, 7.789], [1.136, 0.82, 2.462], [9.5, 10.863, 8.475], [3.894, 0.885, 2.461], [10.658, 8.592, 5.102], [6.954, 9.682, 0.169], [14.364, 10.557, 1.796], [3.746, 4.304, 10.007], [11.217, 6.557, 13.758], [4.666, 5.941, 5.108], [12.811, 13.973, 8.103], [9.796, 1.014, 9.205], [10.469, 13.009, 4.499], [2.732, 12.285, 0.268], [10.869, 8.693, 0.71], [8.719, 4.595, 5.827], [8.496, 6.229, 13.415], [0.456, 2.653, 14.232], [14.489, 4.555, 8.208], [5.52, 12.004, 2.678], [4.773, 7.952, 14.469], [6.321, 13.705, 0.521], [3.269, 8.884, 1.802], [8.071, 3.013, 0.494], [7.081, 0.996, 3.698]]}}, "run_times": ["melt and quench on a learned NEP in LAMMPS, and an anneal on PET-MAD-S 1.6, 6 runs (100 atoms): 646 to 679 s each on 4 vCPUs (Intel Xeon).", "r²SCAN+rVV10 relaxation in VASP, 6 runs (100 atoms): 598 to 6,154 s each on 16 vCPUs (AMD EPYC, Intel Xeon).", "r²SCAN response to a field in VASP, with no result, 2 runs: 130 to 9,387 s each on 16 vCPUs (AMD EPYC).", "r²SCAN+rVV10 elastic constants in VASP, 6 runs (100 atoms): 921 to 2,327 s each on 16 vCPUs (AMD EPYC, Intel Xeon).", "HSE06 levels in VASP, 4 runs (100 atoms): 189 to 289 s each on 16 vCPUs (AMD EPYC, Intel Xeon).", "r²SCAN optical spectrum in VASP, 4 runs (100 atoms): 493 to 733 s each on 16 vCPUs (AMD EPYC, Intel Xeon).", "r²SCAN response to a field in VASP, 2 runs (100 atoms): 1,831 to 3,934 s each on 16 vCPUs (AMD EPYC, Intel Xeon).", "r²SCAN+rVV10 force constants in VASP, 2 runs (100 atoms): 749 to 784 s each on 16 vCPUs (AMD EPYC, Intel Xeon)."]}